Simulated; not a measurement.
{"material": "amorphous SiO₂/largely crystalline HfO₂ with an oxide layer of 75% Pm and 25% Eu", "family": "dipole layers between amorphous silica and largely crystalline hafnia", "design": {"dopant": "Eu", "codopant": "Pm", "share": 75}, "added_cations_1e14_per_cm2": {"Eu": 1.81, "Pm": 5.44}, "method": "Learned potentials made this structure. NEP89 quenched the two films, and PET-MAD relaxed them, and then, with every mass set to 25 u, melted the middle of the stack at 5000 K, held it at 3200 K for 4.5 ps, cooled it to 1400 K in 9 ps and then to 100 K, and relaxed it. r²SCAN in VASP at 420 eV (PAW, Γ point, dipole correction) then relaxed it for up to 12 steps, towards 0.12 eV/Å. Atoms tagged 0 stayed where the potentials put them, and those tagged 2 moved as one body. A threshold shift is the vacuum step of a blank, which is the same stack with a layer of HfO₂, less this stack's. The learned potential is poor for open 4f shells, so it melted Y in place of Eu, and only the DFT relaxation tells the two apart. There Eu is trivalent, with its 4f electrons held in the core, so their levels are left out of the gap. The learned potential is poor for open 4f shells, so it melted La in place of Pm, and only the DFT relaxation tells the two apart. There Pm is trivalent, with its 4f electrons held in the core, so their levels are left out of the gap. Our DFT code has no PAW file of Eu, Gd or Yb with 4f in the core, so VASP calculated these cells. The undoped ones are our DFT code's.", "check_against_measurements": "This method missed its check: for six elements, differences between mean shifts were 0.32 V off, where 0.25 was allowed and predicting no change gives 0.44. That supports a large change's direction, and not its size. The other quantities are unchecked. No measured shift was compared for Eu. No measured shift was compared for Pm.", "limits": "There is no silicon channel, gate metal or fixed charge, and the layer was put at the interface by hand. The potentials have no explicit long-range electrostatics. PET-MAD's energies favour large dipoles more than r²SCAN's do, so it probably exaggerates differences between layers. The slab's free faces can set its gap. The melt's height is fixed by an assumed volume for each oxide, which the added thickness mostly repeats.", "note": "This is one small glass. Its step scatters from glass to glass by 0.6 to 1.2 V, depending on the layer, so only the mean of many is a prediction. A state's shares are of its weight inside VASP's PAW spheres, and another division would give other shares.", "caution": "Some of these results are doubtful; see the notes after them.", "zero_of_the_shifts": "The blank only adds HfO₂ to HfO₂, which should shift nothing, yet its vacuum step lies 0.26 ± 0.05 V from that of the stack with no layer, for an unknown cause. So the zero of these shifts is unsure by about that much, and those from the blank were mostly more negative than the measured ones.", "threshold_shift_of_all_cells_V": {"mean": -0.5, "standard_error": 0.063, "cells": 128, "mean_from_the_stack_with_no_layer": -0.236}, "r2SCAN": {"vacuum_step_hafnia_less_silica_eV": -1.302, "slab_gap_eV": 4.28, "highest_filled_state_shares": {"Si": 0.01, "O": 0.99, "Hf": 0.0, "Eu": 0.0, "Pm": 0.01}, "lowest_empty_state_shares": {"Si": 0.0, "O": 0.15, "Hf": 0.84, "Eu": 0.01, "Pm": 0.0}, "threshold_shift_V": -0.206, "largest_force_left_eV_per_angstrom": 0.164, "dopants": {"Eu": {"effective_coordination_number": 6.12, "oxygen_bond_angstrom": 2.314, "share_of_its_oxygens_on_Si": 0.27, "share_of_its_oxygens_on_Hf": 0.73}, "Pm": {"effective_coordination_number": 5.69, "oxygen_bond_angstrom": 2.373, "share_of_its_oxygens_on_Si": 0.72, "share_of_its_oxygens_on_Hf": 0.44}}, "Si_O_Si_bridges": 39, "oxygens_on_one_Si": 18, "O_O_bonds": 0}, "structure_from_the_learned_potentials": {"cell_angstrom": [10.5, 10.5, 29.0], "elements": "Si O O O O O O Si O Si O O Si O Si Si O O O O O O O Si O Si Si Si O Si O O Si O Si O O O Si Si O O O O O O Si Si O O O O O O Si Si O O O O O Si Si O O O O Si O Si O Si O Hf Hf O Hf Hf Hf O O Hf Hf O O Hf Hf O Hf O O O O O O O Hf O Hf Hf O O O Hf O O O O O O Hf O O Hf O O O Hf O O O Hf O O O Hf O Hf O O O O O O O Hf Hf O Hf Hf O O O O O O Eu O Pm O O Pm O Pm Pm O Eu O Pm Pm O O O O", "tags": "00010101010100010110011010101001110000010110100111100011001011001011111012222121222122121121212221111221221122111111122222211221112121211221211111111111111111111111", "positions_angstrom": [[4.192, 7.309, 6.125], [10.113, 2.678, 6.801], [5.676, 0.878, 5.003], [5.439, 2.089, 10.932], [7.445, 2.252, 6.509], [5.165, 4.675, 11.448], [2.158, 2.069, 6.28], [6.185, 5.894, 11.129], [2.629, 6.923, 5.898], [10.022, 0.288, 14.111], [1.363, 6.406, 8.226], [3.041, 5.904, 15.442], [7.486, 5.762, 8.46], [6.693, 7.176, 8.347], [5.198, 10.013, 5.822], [8.332, 0.292, 9.632], [8.448, 8.192, 6.259], [7.338, 5.37, 10.037], [9.016, 4.859, 13.068], [10.499, 6.681, 5.858], [5.989, 3.708, 5.136], [3.125, 3.044, 10.702], [2.748, 8.123, 9.951], [3.377, 1.341, 7.076], [1.644, 10.018, 11.268], [1.363, 6.176, 6.598], [0.455, 0.562, 11.31], [5.959, 2.256, 5.886], [4.31, 10.112, 10.915], [1.162, 3.162, 6.962], [6.44, 9.789, 6.844], [6.705, 4.44, 14.501], [2.453, 6.535, 9.54], [9.514, 0.089, 10.737], [8.837, 1.728, 7.106], [5.156, 6.067, 5.766], [8.263, 9.516, 8.662], [6.666, 4.734, 7.506], [5.213, 7.354, 8.963], [1.644, 5.047, 15.244], [4.788, 8.552, 5.219], [6.896, 0.17, 10.318], [4.028, 6.044, 9.308], [4.737, 2.256, 6.986], [6.15, 0.322, 12.783], [1.644, 3.34, 8.517], [6.424, 5.077, 5.912], [4.496, 10.169, 15.955], [1.779, 3.987, 13.985], [5.873, 6.968, 18.088], [0.611, 6.214, 14.76], [8.926, 6.031, 7.776], [8.643, 1.626, 8.714], [3.774, 10.405, 6.492], [5.637, 0.517, 11.281], [7.698, 5.487, 13.735], [4.245, 7.67, 7.723], [7.83, 5.786, 5.411], [5.652, 7.382, 10.574], [1.404, 4.589, 6.275], [3.174, 8.343, 12.619], [3.023, 9.102, 11.233], [8.938, 6.659, 6.266], [8.978, 0.225, 6.494], [0.203, 1.08, 12.847], [2.813, 1.052, 8.573], [1.671, 5.777, 10.745], [2.241, 2.271, 9.573], [0.917, 1.884, 10.478], [4.492, 3.188, 11.655], [1.15, 4.031, 16.439], [8.029, 9.513, 7.052], [4.224, 8.643, 16.511], [9.57, 1.567, 23.57], [4.322, 9.401, 22.469], [0.824, 7.962, 23.993], [6.071, 1.566, 23.57], [0.852, 3.375, 18.511], [9.57, 6.817, 23.569], [4.303, 9.696, 20.369], [2.572, 8.284, 22.176], [7.82, 9.404, 22.472], [2.572, 6.813, 23.566], [2.646, 4.537, 18.463], [0.818, 5.521, 23.936], [0.821, 4.15, 22.467], [9.556, 5.892, 19.842], [7.816, 5.523, 23.942], [2.571, 0.662, 19.826], [7.539, 2.041, 16.781], [7.822, 2.716, 23.996], [2.595, 7.249, 18.351], [6.072, 3.036, 22.181], [5.95, 9.72, 18.39], [7.822, 7.965, 23.997], [4.321, 7.962, 23.995], [7.82, 4.153, 22.47], [4.533, 1.128, 16.673], [0.918, 8.469, 18.548], [6.072, 0.42, 19.942], [7.844, 9.727, 20.354], [2.571, 3.034, 22.175], [4.319, 2.712, 23.995], [4.281, 8.416, 18.643], [7.816, 0.274, 23.945], [9.559, 0.314, 21.985], [2.598, 9.777, 18.443], [7.775, 6.862, 20.001], [0.824, 2.712, 23.994], [2.567, 0.309, 21.984], [2.589, 5.91, 19.917], [9.648, 7.229, 18.113], [6.125, 4.244, 18.221], [4.169, 3.216, 18.346], [0.219, 0.843, 15.496], [4.393, 4.377, 20.254], [0.78, 9.759, 20.296], [0.822, 9.4, 22.468], [9.57, 8.288, 22.181], [6.066, 0.313, 21.985], [0.818, 0.271, 23.937], [4.321, 4.151, 22.468], [2.568, 5.559, 21.983], [7.708, 1.678, 19.698], [3.241, 10.402, 14.903], [6.072, 6.814, 23.569], [6.065, 5.562, 21.983], [6.056, 5.711, 19.831], [0.787, 7.001, 20.071], [0.785, 4.472, 20.265], [4.322, 0.271, 23.94], [9.62, 9.967, 18.309], [6.072, 8.287, 22.181], [4.465, 1.676, 19.664], [9.559, 5.563, 21.984], [7.953, 3.237, 18.463], [9.657, 0.66, 19.915], [9.571, 3.038, 22.181], [2.571, 1.564, 23.568], [8.985, 0.621, 16.637], [4.321, 5.52, 23.939], [7.843, 6.735, 14.808], [7.802, 4.35, 20.287], [0.854, 1.817, 20.05], [8.274, 9.218, 16.294], [4.358, 3.6, 16.331], [9.69, 7.476, 15.874], [4.378, 6.956, 20.141], [5.264, 5.66, 16.101], [9.516, 4.526, 18.302], [0.904, 8.564, 16.53], [2.359, 8.189, 14.751], [9.975, 9.18, 13.956], [6.11, 2.073, 14.721], [7.331, 9.087, 13.881], [8.474, 0.756, 14.441], [7.756, 8.453, 18.487], [5.932, 10.12, 15.22], [2.52, 2.076, 15.46], [0.564, 4.464, 12.122], [4.316, 2.8, 13.205], [2.409, 2.05, 18.071], [6.868, 6.327, 12.538], [9.746, 1.997, 18.117]]}, "structure_after_r2SCAN": {"cell_angstrom": [10.5, 10.5, 29.0], "elements": "Si O O O O O O Si O Si O O Si O Si Si O O O O O O O Si O Si Si Si O Si O O Si O Si O O O Si Si O O O O O O Si Si O O O O O O Si Si O O O O O Si Si O O O O Si O Si O Si O Hf Hf O Hf Hf Hf O O Hf Hf O O Hf Hf O Hf O O O O O O O Hf O Hf Hf O O O Hf O O O O O O Hf O O Hf O O O Hf O O O Hf O O O Hf O Hf O O O O O O O Hf Hf O Hf Hf O O O O O O Eu O Pm O O Pm O Pm Pm O Eu O Pm Pm O O O O", "tags": "00010101010100010110011010101001110000010110100111100011001011001011111012222121222122121121212221111221221122111111122222211221112121211221211111111111111111111111", "positions_angstrom": [[4.192, 7.309, 6.125], [10.113, 2.678, 6.801], [5.676, 0.878, 5.003], [5.376, 2.133, 10.886], [7.445, 2.252, 6.509], [5.062, 4.68, 11.489], [2.158, 2.069, 6.28], [6.09, 5.881, 11.102], [2.629, 6.923, 5.898], [10.118, 0.383, 13.953], [1.363, 6.406, 8.226], [3.25, 6.086, 15.335], [7.486, 5.762, 8.46], [6.693, 7.176, 8.347], [5.198, 10.013, 5.822], [8.278, 0.301, 9.618], [8.448, 8.192, 6.259], [7.253, 5.345, 10.025], [9.094, 5.194, 13.156], [10.499, 6.681, 5.858], [5.989, 3.708, 5.136], [3.009, 2.987, 10.786], [2.831, 8.148, 9.871], [3.377, 1.341, 7.076], [1.567, 9.915, 11.202], [1.363, 6.176, 6.598], [0.417, 0.51, 11.204], [5.959, 2.256, 5.886], [4.261, 10.16, 10.976], [1.162, 3.162, 6.962], [6.44, 9.789, 6.844], [6.774, 4.455, 14.422], [2.489, 6.556, 9.5], [9.402, 0.071, 10.786], [8.837, 1.728, 7.106], [5.156, 6.067, 5.766], [8.263, 9.516, 8.662], [6.666, 4.734, 7.506], [5.213, 7.354, 8.963], [1.922, 5.156, 15.083], [4.788, 8.552, 5.219], [6.777, 0.208, 10.154], [4.052, 6.016, 9.272], [4.737, 2.256, 6.986], [6.297, 0.407, 12.665], [1.644, 3.34, 8.517], [6.424, 5.077, 5.912], [4.553, 10.278, 15.684], [2.074, 4.085, 13.845], [5.899, 7.092, 17.821], [0.902, 6.299, 14.428], [8.926, 6.031, 7.776], [8.643, 1.626, 8.714], [3.774, 10.405, 6.492], [5.612, 0.562, 11.223], [7.653, 5.616, 13.692], [4.245, 7.67, 7.723], [7.83, 5.786, 5.411], [5.609, 7.396, 10.567], [1.404, 4.589, 6.275], [3.147, 8.274, 12.546], [3.001, 9.094, 11.194], [8.938, 6.659, 6.266], [8.978, 0.225, 6.494], [0.306, 1.151, 12.707], [2.813, 1.052, 8.573], [1.711, 5.878, 10.735], [2.202, 2.251, 9.566], [0.837, 1.73, 10.256], [4.415, 3.174, 11.67], [1.275, 4.182, 16.223], [8.029, 9.513, 7.052], [4.257, 8.774, 16.282], [9.64, 1.746, 23.277], [4.392, 9.579, 22.176], [0.893, 8.14, 23.701], [6.141, 1.744, 23.278], [0.929, 3.524, 18.247], [9.64, 6.995, 23.276], [4.367, 9.856, 20.094], [2.642, 8.463, 21.884], [7.89, 9.582, 22.18], [2.641, 6.992, 23.273], [2.698, 4.688, 18.256], [0.888, 5.7, 23.643], [0.891, 4.329, 22.175], [9.63, 6.032, 19.56], [7.886, 5.702, 23.65], [2.652, 0.815, 19.537], [7.604, 2.155, 16.551], [7.892, 2.894, 23.703], [2.642, 7.417, 18.114], [6.141, 3.215, 21.888], [5.962, 9.887, 18.109], [7.892, 8.144, 23.704], [4.39, 8.141, 23.702], [7.889, 4.332, 22.178], [4.615, 1.279, 16.322], [0.966, 8.62, 18.292], [6.144, 0.573, 19.662], [7.898, 9.889, 20.071], [2.641, 3.212, 21.883], [4.389, 2.891, 23.702], [4.33, 8.56, 18.393], [7.886, 0.453, 23.652], [9.629, 0.493, 21.692], [2.655, 9.928, 18.173], [7.842, 6.979, 19.721], [0.893, 2.891, 23.701], [2.636, 0.488, 21.691], [2.637, 6.089, 19.656], [9.748, 7.341, 17.855], [6.203, 4.4, 17.94], [4.218, 3.383, 18.113], [0.33, 0.954, 15.325], [4.486, 4.534, 19.99], [0.851, 9.924, 20.026], [0.891, 9.579, 22.175], [9.64, 8.467, 21.888], [6.136, 0.492, 21.692], [0.888, 0.45, 23.645], [4.391, 4.33, 22.175], [2.638, 5.738, 21.69], [7.772, 1.822, 19.416], [3.276, 10.479, 14.66], [6.141, 6.992, 23.277], [6.135, 5.741, 21.69], [6.119, 5.862, 19.561], [0.84, 7.166, 19.819], [0.831, 4.634, 19.995], [4.391, 0.45, 23.648], [9.718, 10.113, 18.055], [6.142, 8.466, 21.888], [4.549, 1.817, 19.371], [9.628, 5.742, 21.691], [8.025, 3.384, 18.198], [9.739, 0.82, 19.646], [9.64, 3.217, 21.888], [2.641, 1.743, 23.275], [9.09, 0.776, 16.421], [4.39, 5.699, 23.646], [7.636, 6.886, 14.774], [7.878, 4.487, 20.006], [0.938, 1.968, 19.767], [8.412, 9.358, 16.022], [4.367, 3.734, 16.134], [9.787, 7.501, 15.576], [4.443, 7.11, 19.876], [5.43, 5.704, 15.938], [9.589, 4.662, 18.021], [0.97, 8.652, 16.279], [2.528, 8.268, 14.67], [9.995, 9.272, 13.753], [6.218, 2.088, 14.579], [7.485, 9.259, 13.777], [8.568, 0.886, 14.273], [7.793, 8.583, 18.171], [6.022, 10.188, 15.051], [2.686, 2.185, 15.227], [0.667, 4.924, 12.334], [4.346, 2.708, 13.223], [2.499, 2.203, 17.806], [6.808, 6.342, 12.479], [9.811, 2.151, 17.874]]}, "notes_on_the_results": {"known_limit": "Where our DFT code holds a lanthanide's 4f shell in the core, it uses pslibrary's PAW files with an added f projector. That projector was set by agreement with VASP, so a repeat in VASP isn't wholly independent. "}, "run_times": ["melt and quench of 2 cells with the learned potential PET-MAD, 64 runs (164 atoms): 1,916 to 7,999 s each on 4 vCPUs (AMD EPYC, Intel Xeon).", "r²SCAN relaxation in VASP, 128 runs (164 atoms): 861 to 7,116 s each on 16 vCPUs (AMD EPYC, Intel Xeon).", "HSE06 single point in VASP, 4 runs (164 atoms): 1,146 to 2,007 s each on 16 vCPUs (AMD EPYC)."]}